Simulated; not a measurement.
{"formula": "Ba2PdZn", "space_group": "R3m", "property": "Bader charges", "method": {"name": "r²SCAN+rVV10, with Bader's analysis of the density", "program": "our DFT code", "known_error": "In our tests on over 100 crystals, our DFT code's and VASP's mean charges of an element differed by 0.01 e in the median, and by about 0.3 e at most, in perchlorates, where our DFT code's match a calculation with all the electrons."}, "notes": ["Sites are numbered by element in the order of the structure's list, and are given only where an element's atoms differ by 0.05 e or more.", "A Bader charge is not an oxidation state: in a salt it's usually smaller, and in an alloy it also counts how the atoms share the space.", "Our own script averages the atoms' charges, and gives any maximum of the density on a bond between two like atoms of a non-metal or metalloid to those atoms.", "Electrons between the atoms, as in an electride, count as an atom's unless the density has a maximum there."], "values": {"mean_charges_e": {"Ba": 0.78, "Pd": -1.24, "Zn": -0.32}, "charges_of_unlike_sites_e": {"Ba1": 0.73, "Ba2": 0.83}, "mean_basin_volumes_Å3": {"Ba": 46.9, "Pd": 31.2, "Zn": 23.3}}, "structure": {"cell": {"a": 4.526, "c": 25.077}, "sites": [["Ba", "3a", 0, 0, 0], ["Ba", "3a", 0, 0, 0.169], ["Pd", "3a", 0, 0, 0.4174], ["Zn", "3a", 0, 0, 0.7512]], "relaxed_in": "r²SCAN+rVV10", "starting_structure": "a calculated one from the Open Quantum Materials Database"}, "ground_state": {"method": "r²SCAN+rVV10", "program": "our DFT code", "energy_above_hull_meV_per_atom": 0, "magnetic_order": "none"}, "run_times": {"this_property": ["Our DFT code, r²SCAN+rVV10 single point with Bader charges (4 atoms, 1,728 k-points): 47 s on 4 vCPUs (AMD EPYC)."]}}